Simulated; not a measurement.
{"formula": "Rb2GaCrF6", "space_group": "Fm-3m", "property": "band gap", "method": {"name": "HSE06, without phonons or spin–orbit coupling", "program": "dft", "known_error": "In our tests on 44 magnetic insulators of 3d metals, HSE06 missed the measured gap, mostly an edge of absorption, by 0.7 eV on average, and was usually too wide."}, "notes": ["Whether the gap is direct is judged in the zone of the magnetic cell, which is twice as large as the crystal's primitive cell and folds its bands.", "Excitations within a partly filled d shell can absorb light far below this gap.", "The remaining notes are on the crystal's structure and ground state.", "r²SCAN+U can choose the wrong magnetic order, or give one to a crystal that really has none."], "values": {"band_gap_eV": 4.51, "gap_type": "direct", "least_direct_gap_eV": 4.51, "sizes_of_the_largest_moments_within_atomic_spheres_μB": {"Cr": 2.45}}, "structure": {"cell": {"a": 8.74}, "sites": [["Rb", "8c", 0.25, 0.25, 0.25], ["Ga", "4a", 0, 0, 0], ["Cr", "4b", 0.5, 0.5, 0.5], ["F", "24e", 0.2803, 0, 0]], "relaxed_in": "r²SCAN+U (U = 1 eV on Cr)", "starting_structure": "a calculated one from the Alexandria database"}, "ground_state": {"method": "r²SCAN+U", "program": "dft", "energy_above_hull_meV_per_atom": 92, "band_gap_eV": 3.54, "magnetic_order": "antiferromagnetic"}, "run_times": {"this_property": ["HSE06 single point with band energies (20 atoms, 25 k-points, bands at 4 k-points, spin-polarised): 53 s on 16 vCPUs (Intel Xeon)."]}}